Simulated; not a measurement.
{"subject": "Diffusion of Mg in place of Si, with one Si vacancy, along the Σ5 (310)[001] symmetric tilt boundary of CoSi2 (fluorite)", "series": ["Vacancies, alone or with a guest, diffusing along the Σ5 (310)[001] symmetric tilt boundary of CoSi2 (fluorite), in which the moving element changes", "Diffusion of Mg in place of Si, with one Si vacancy, along grain boundaries of CoSi2 (fluorite), in which the boundary changes"], "method": "Plane-wave PAW r²SCAN in our DFT code, at a cutoff of 510 eV, with no spin–orbit coupling, zero-point energy, tunnelling or entropy. The periodic cell has 174 sites and one defect, 8.4 Å from its images. Its size is fixed, as are the atoms at its second boundary, 12.4 Å away. The perfect crystal's cell has 96 sites, and meshes that are about as dense. A learned potential proposed the defect's forms and the hops between them, some of several atoms at once, within about 4.5 Å of the boundary. An optimiser of ours then relaxed on r²SCAN's forces the forms that might be lowest, and the forms and saddles of the lowest routes, aiming at 0.03 eV/Å, on 4 k-points and with a Gaussian smearing of 0.25 eV. Those runs had no spin. It passed by those of the host's hops that the potential, corrected by the case's DFT results, put about 0.3 eV or more under their route's top. For some lesser hop it found only a path that stays under the route's top, and no saddle. Hops in which atoms pass from site to site in a ring round the cell, or that take an antisite about half its width from the rest of the defect, were left out. Each relaxed hop was traced from end to end, in steps that move no atom by more than about 1 Å, so a short one may have no points but its ends and its top. No frequencies were calculated. Each energy is a single point on 26 k-points, with a search for lower electronic states, extrapolated from a smearing of 0.15 eV. There the program solves a few k-points and interpolates to the rest, and the search's trials take a coarser mesh. The other methods are such single points on r²SCAN's deciding structures, on 26 k-points, scaled to their own volume of CoSi2: PBEsol (390 eV, lengths × 0.9993) and RPBE (390 eV, lengths × 1.0144). Lengths, charges and moments are r²SCAN's. A route is a chain of hops that carries Mg on without end, at least partly along the named direction, and its migration barrier is its highest point over that defect's lowest form. A guest and its vacancy or extra atom travel together, within about half the cell's width, so routes on which they part are left out. Of the host's atoms only Si was sent from site to site, so forms and routes with antisites weren't sought, though any that turned up count. They could raise or lower the barrier. Each migration barrier counts from the lowest state in its own cell, so where the boundary binds the mover it can have a higher one than the crystal and still carry more.", "known_errors": "In random cases without a gap, a second search, twice as hard and on another potential, changed the easiest direction's value by 0.03 eV on average (2% of the mean value), and by over 0.1 eV in 4 of 32, and the other direction's by 0.02 eV on average (1% of the mean value), and by over 0.1 eV in 3 of 32. In tests, mostly of metals' grain boundaries, a new search in a cell of about twice the area changed the easiest direction's value by 0.15 eV on average (8% of the mean value), and by over 0.1 eV in 7 of 12, and the other direction's by 0.13 eV on average (6% of the mean value), and by over 0.1 eV in 3 of 11. One ordered boundary or interface at 0 K isn't a real one, which is more disordered and has many routes. ", "lab_check": "Too few measurements could be compared to pass or fail our migration barriers in conducting compounds. The mean error of r²SCAN was 1.56 eV for 3 loosely measured activation energies of guests in films of TiN (205% of their size, with all of ours too high). Such measurements disagree widely, and a film may have open gaps between its grains.", "clean_boundary": {"method": "r²SCAN", "crystal": "fluorite", "sigma": 5, "disorientation_deg": 36.87, "energy_J_m2": 1.29, "excess_volume_A": 0.22, "roomiest_hole_radius_A": 2.49, "roomiest_hole_radius_in_the_bulk_A": 2.3, "repeat_in_coincidence_cells": 2, "found_by": "A search of 6,984 trials on interatomic potentials, ranked by the learned PET-MAD, varied the grains' slide, the boundary's number of atoms and its repeat, at the crystal's composition. r²SCAN relaxed the lowest candidates, and this is the lowest of those that ended soundly, or the simplest that ties with it. Another form lies within 3% of its energy."}, "doubts": ["At the boundary a lone Si vacancy's lowest form has antisites in r²SCAN. Those weren't sought systematically beside the guest, so the pair may be only metastable, and its values don't compare with that vacancy's."], "in_the_perfect_crystal": [{"defect": "Mg in place of Si, with one Si vacancy", "searched": {"PET-MAD": {"starts": 109, "forms": 22, "paths": 74}, "r²SCAN": {"forms": 10, "paths": 6, "further_tops_looked_at": 2}}, "forms": [{"form": "A", "Mg": {"neighbours_A": {"Co": [2.46, 2.95, 3.1, 3.1, 3.14, 3.14], "Si": [2.75, 2.75, 2.76, 2.77]}, "next_atom_beyond_those_A": 3.31, "Voronoi_volume_A3": 18.5, "from_the_nearest_Si_site_A": 1.41, "Bader_charge_e": 1.6}, "emptiest_Si_site_before_it_was_emptied": {"neighbours_A": {"Co": [2.3, 2.3, 2.3, 2.3], "Si": [2.66, 2.66, 2.66, 2.66, 2.66, 2.66]}, "next_atom_beyond_those_A": 3.76, "Voronoi_volume_A3": 13.5}, "nearest_atom_to_that_site_now_A": 1.42, "Mg_to_that_A": 1.42, "host_atoms_well_off_their_sites": 1, "over_the_lowest_form_eV": {"r²SCAN": 0.0}}, {"form": "B", "Mg": {"neighbours_A": {"Si": [2.95, 2.95, 2.95, 2.95, 2.99, 2.99, 2.99, 3.0], "Co": [3.03, 3.04, 3.16, 3.16, 3.26, 3.27]}, "next_atom_beyond_those_A": 3.94, "Voronoi_volume_A3": 20.0, "from_the_nearest_Si_site_A": 1.28, "Bader_charge_e": 1.63}, "emptiest_Si_site_before_it_was_emptied": {"neighbours_A": {"Co": [2.3, 2.3, 2.3, 2.3], "Si": [2.66, 2.66, 2.66, 2.66, 2.66, 2.66]}, "next_atom_beyond_those_A": 3.76, "Voronoi_volume_A3": 13.5}, "nearest_atom_to_that_site_now_A": 1.38, "Mg_to_that_A": 1.38, "host_atoms_well_off_their_sites": 2, "over_the_lowest_form_eV": {"r²SCAN": 0.02}}, {"form": "C", "Mg": {"neighbours_A": {"Co": [2.48, 2.48, 2.49], "Si": [2.62, 2.64, 2.66, 2.83, 2.85, 2.85]}, "next_atom_beyond_those_A": 3.38, "Voronoi_volume_A3": 17.0, "from_the_nearest_Si_site_A": 0.32, "Bader_charge_e": 1.58}, "emptiest_Si_site_before_it_was_emptied": {"neighbours_A": {"Co": [2.3, 2.3, 2.3, 2.3], "Si": [2.66, 2.66, 2.66, 2.66, 2.66, 2.66]}, "next_atom_beyond_those_A": 3.76, "Voronoi_volume_A3": 13.5}, "nearest_atom_to_that_site_now_A": 2.15, "Mg_to_that_A": 3.5, "host_atoms_well_off_their_sites": 1, "over_the_lowest_form_eV": {"r²SCAN": 0.71}}, {"form": "D", "Mg": {"neighbours_A": {"Co": [2.39, 2.43, 2.52, 2.55], "Si": [2.57, 2.7, 2.72, 2.78, 2.78, 3.0]}, "next_atom_beyond_those_A": 3.37, "Voronoi_volume_A3": 16.0, "from_the_nearest_Si_site_A": 0.37, "Bader_charge_e": 1.59}, "emptiest_Si_site_before_it_was_emptied": {"neighbours_A": {"Co": [2.3, 2.3, 2.3, 2.3], "Si": [2.66, 2.66, 2.66, 2.66, 2.66, 2.66]}, "next_atom_beyond_those_A": 3.76, "Voronoi_volume_A3": 13.5}, "nearest_atom_to_that_site_now_A": 2.15, "Mg_to_that_A": 3.43, "host_atoms_well_off_their_sites": 1, "over_the_lowest_form_eV": {"r²SCAN": 0.93}}, {"form": "E", "Mg": {"neighbours_A": {"Co": [2.39, 2.42, 2.52, 2.52], "Si": [2.55, 2.7, 2.7, 2.75, 2.75, 2.96]}, "next_atom_beyond_those_A": 3.48, "Voronoi_volume_A3": 15.5, "from_the_nearest_Si_site_A": 0.31, "Bader_charge_e": 1.59}, "emptiest_Si_site_before_it_was_emptied": {"neighbours_A": {"Co": [2.3, 2.3, 2.3, 2.3], "Si": [2.66, 2.66, 2.66, 2.66, 2.66, 2.66]}, "next_atom_beyond_those_A": 3.76, "Voronoi_volume_A3": 13.5}, "nearest_atom_to_that_site_now_A": 2.14, "Mg_to_that_A": 4.33, "host_atoms_well_off_their_sites": 1, "over_the_lowest_form_eV": {"r²SCAN": 1.04}}], "main_hops": [{"hop": 1, "between_forms": ["C", "A"], "atoms_that_move_A": [["Si", 2.87], ["Mg", 1.18]], "Mg_at_the_top": {"neighbours_A": {"Co": [2.35, 2.43, 2.44], "Si": [2.48, 2.63, 2.65, 2.66, 2.69, 2.77]}, "next_atom_beyond_those_A": 3.58, "Voronoi_volume_A3": 15.0, "Bader_charge_e": 1.58}, "top_over_its_two_ends_eV": {"r²SCAN": [1.06, 1.77]}, "top_over_the_lowest_form_eV": {"r²SCAN": 1.77}}, {"hop": 2, "between_forms": ["D", "E"], "atoms_that_move_A": [["Si", 2.66]], "Si_at_the_top": {"neighbours_A": {"Co": [2.28], "Si": [2.62, 2.63, 2.65, 2.71]}, "next_atom_beyond_those_A": 3.0, "Voronoi_volume_A3": 17.3, "Bader_charge_e": 0.06}, "top_over_its_two_ends_eV": {"r²SCAN": [0.93, 0.82]}, "top_over_the_lowest_form_eV": {"r²SCAN": 1.86}}], "lowest_route_in_any_direction": {"hops_in_a_repeat": 8, "repeat_A": 3.76, "highest_hop": 2, "migration_barrier_eV": {"r²SCAN": 1.86, "PBEsol": 1.85, "RPBE": 1.65}}}], "at_the_boundary": [{"defect": "Mg in place of Si, with one Si vacancy", "searched": {"PET-MAD": {"starts": 693, "forms": 377, "paths": 382}, "r²SCAN": {"forms": 66, "paths": 46, "further_tops_looked_at": 17}}, "forms": [{"form": "A", "Mg": {"height_A": 1.22, "neighbours_A": {"Co": [2.56, 2.73, 2.84, 2.85, 2.88], "Si": [2.8, 2.81, 2.85, 2.85, 2.95, 3.14]}, "next_atom_beyond_those_A": 3.41, "Voronoi_volume_A3": 18.5, "from_the_nearest_Si_site_A": 0.96, "Bader_charge_e": 1.6}, "emptiest_Si_site_before_it_was_emptied": {"height_A": 0.02, "neighbours_A": {"Co": [2.24, 2.26, 2.27], "Si": [2.42, 2.46, 2.46, 2.66]}, "next_atom_beyond_those_A": 2.93, "Voronoi_volume_A3": 13.5}, "nearest_atom_to_that_site_now_A": 1.6, "Mg_to_that_A": 1.6, "host_atoms_well_off_their_sites": 1, "over_the_lowest_form_eV": {"r²SCAN": 0.0}}, {"form": "B", "Mg": {"height_A": 1.26, "neighbours_A": {"Co": [2.58, 2.8, 2.85, 3.03], "Si": [2.71, 2.72, 2.89, 3.05, 3.08, 3.13, 3.16]}, "next_atom_beyond_those_A": 3.44, "Voronoi_volume_A3": 19.1, "from_the_nearest_Si_site_A": 0.99, "Bader_charge_e": 1.6}, "emptiest_Si_site_before_it_was_emptied": {"height_A": 0.96, "neighbours_A": {"Co": [2.18], "Si": [2.39, 2.44, 2.46, 2.51, 2.67, 2.7]}, "next_atom_beyond_those_A": 3.3, "Voronoi_volume_A3": 15.0}, "nearest_atom_to_that_site_now_A": 1.52, "Mg_to_that_A": 1.52, "over_the_lowest_form_eV": {"r²SCAN": 0.31}}, {"form": "C", "Mg": {"height_A": 1.34, "neighbours_A": {"Co": [2.55, 2.69, 2.83, 3.15], "Si": [2.67, 2.69, 2.86, 2.9, 3.01, 3.02, 3.18]}, "next_atom_beyond_those_A": 3.38, "Voronoi_volume_A3": 18.5, "from_the_nearest_Si_site_A": 0.9, "Bader_charge_e": 1.6}, "emptiest_Si_site_before_it_was_emptied": {"height_A": 0.96, "neighbours_A": {"Co": [2.18], "Si": [2.39, 2.44, 2.46, 2.51, 2.67, 2.7]}, "next_atom_beyond_those_A": 3.3, "Voronoi_volume_A3": 15.0}, "nearest_atom_to_that_site_now_A": 1.63, "Mg_to_that_A": 1.63, "over_the_lowest_form_eV": {"r²SCAN": 0.47}}, {"form": "D", "Mg": {"height_A": 1.26, "neighbours_A": {"Co": [2.54, 2.63, 2.84, 2.88, 2.93], "Si": [2.66, 2.76, 2.84, 2.94, 3.01, 3.09]}, "next_atom_beyond_those_A": 3.48, "Voronoi_volume_A3": 18.7, "from_the_nearest_Si_site_A": 0.86, "Bader_charge_e": 1.61, "moment_muB": -0.01}, "emptiest_Si_site_before_it_was_emptied": {"height_A": 0.02, "neighbours_A": {"Co": [2.24, 2.26, 2.27], "Si": [2.42, 2.46, 2.46, 2.66]}, "next_atom_beyond_those_A": 2.93, "Voronoi_volume_A3": 13.5}, "nearest_atom_to_that_site_now_A": 1.77, "Mg_to_that_A": 1.77, "host_atoms_well_off_their_sites": 1, "over_the_lowest_form_eV": {"r²SCAN": 0.68}}, {"form": "E", "Mg": {"height_A": 0.0, "neighbours_A": {"Si": [2.51, 2.57, 2.6, 2.61, 2.66, 2.7, 2.74, 2.81], "Co": [2.56, 2.66, 2.78, 2.78, 2.87, 2.92]}, "next_atom_beyond_those_A": 4.26, "Voronoi_volume_A3": 13.6, "from_the_nearest_Si_site_A": 2.43, "Bader_charge_e": 1.63}, "emptiest_Si_site_before_it_was_emptied": {"height_A": 1.17, "neighbours_A": {"Co": [2.21, 2.3, 2.38], "Si": [2.41, 2.56, 2.59, 2.6, 2.67, 2.79]}, "next_atom_beyond_those_A": 3.48, "Voronoi_volume_A3": 13.8}, "nearest_atom_to_that_site_now_A": 2.22, "Mg_to_that_A": 2.55, "over_the_lowest_form_eV": {"r²SCAN": 1.8}}], "main_hops": [{"hop": 1, "between_forms": ["C", "B"], "atoms_that_move_A": [["Si", 2.97], ["Mg", 2.14]], "Mg_at_the_top": {"height_A": 0.43, "neighbours_A": {"Si": [2.5, 2.65, 2.9, 2.92, 3.04, 3.15], "Co": [2.59, 2.59, 2.84]}, "next_atom_beyond_those_A": 3.22, "Voronoi_volume_A3": 18.3, "Bader_charge_e": 1.6}, "top_over_its_two_ends_eV": {"r²SCAN": [1.95, 2.11]}, "top_over_the_lowest_form_eV": {"r²SCAN": 2.42}}, {"hop": 2, "between_forms": ["one that isn't listed", "one that isn't listed"], "atoms_that_move_A": [["Si", 2.65], ["Mg", 1.42]], "Mg_at_the_top": {"height_A": 0.96, "neighbours_A": {"Co": [2.48, 2.53, 2.84], "Si": [2.55, 2.66, 2.74, 2.8, 2.85, 2.92]}, "next_atom_beyond_those_A": 3.28, "Voronoi_volume_A3": 17.4, "Bader_charge_e": 1.6, "moment_muB": 0.0}, "top_over_the_lowest_form_eV": {"r²SCAN": 2.7}}, {"hop": 3, "between_forms": ["one that isn't listed", "one that isn't listed"], "atoms_that_move_A": [["Si", 2.27], ["Mg", 1.49]], "Mg_at_the_top": {"height_A": 1.3, "neighbours_A": {"Co": [2.49, 2.55, 2.57], "Si": [2.63, 2.66, 2.67, 2.71, 2.83, 3.06]}, "next_atom_beyond_those_A": 3.16, "Voronoi_volume_A3": 16.3, "Bader_charge_e": 1.6}, "top_over_the_lowest_form_eV": {"r²SCAN": 2.73}}, {"hop": 4, "between_forms": ["E", "D"], "atoms_that_move_A": [["Si", 2.58], ["Mg", 1.94], ["Co", 0.98]], "Mg_at_the_top": {"height_A": 0.43, "neighbours_A": {"Co": [2.43, 2.58, 2.83, 2.93], "Si": [2.46, 2.58, 2.61, 2.61, 2.9]}, "next_atom_beyond_those_A": 3.19, "Voronoi_volume_A3": 16.2, "Bader_charge_e": 1.6, "moment_muB": -0.0}, "top_over_its_two_ends_eV": {"r²SCAN": [0.94, 2.06]}, "top_over_the_lowest_form_eV": {"r²SCAN": 2.74}}], "lowest_route_along_[001]": {"hops_in_a_repeat": 18, "repeat_A": {"[001]": 10.63, "[1-30]": 0.0}, "highest_hop": 1, "migration_barrier_eV": {"r²SCAN": 2.42, "PBEsol": 2.36, "RPBE": 2.12}}, "lowest_route_along_[1-30]": {"hops_in_a_repeat": 15, "repeat_A": {"[001]": 0.0, "[1-30]": 8.4}, "highest_hop": 4, "migration_barrier_eV": {"r²SCAN": 2.74, "PBEsol": 2.54, "RPBE": 2.38}}}], "result": {"in the perfect crystal": {"migration_barrier_eV": {"r²SCAN": 1.86, "PBEsol": 1.85, "RPBE": 1.65}}, "along [001]": {"migration_barrier_eV": {"r²SCAN": 2.42, "PBEsol": 2.36, "RPBE": 2.12}}, "along [1-30]": {"migration_barrier_eV": {"r²SCAN": 2.74, "PBEsol": 2.54, "RPBE": 2.38}}, "segregation_energy_eV_negative_if_bound": {"r²SCAN": -2.66, "PBEsol": -2.38, "RPBE": -2.22}, "easiest_top_over_the_lowest_state_in_the_perfect_crystal_eV": {"r²SCAN": -0.24, "PBEsol": -0.02, "RPBE": -0.11}, "easiest_direction_less_the_perfect_crystal_eV": {"r²SCAN": 0.56, "PBEsol": 0.5, "RPBE": 0.47}, "agreement": "The methods agree on the sign. In r²SCAN, PBEsol and RPBE the migration barrier is higher along the boundary. They span 0.09 eV, or 16% of the largest.", "with_the_segregation_energy_counted": {"about": "That difference plus the segregation energy is the change in the activation energy of the flux that this defect carries, while it's dilute and in equilibrium with the perfect crystal. A strongly bound one soon fills its sites, and then gains less. Another defect may carry more.", "easiest_direction_less_the_perfect_crystal_eV": {"r²SCAN": -2.1, "PBEsol": -1.88, "RPBE": -1.75}, "agreement": "The methods agree on the sign. In r²SCAN, PBEsol and RPBE that flux has a lower activation energy along the boundary. They span 0.35 eV, or 17% of the largest."}, "second_code": "On the same structures and the relaxations' k-points, r²SCAN gives the easiest route a migration barrier of 2.41 eV in our DFT code and 2.40 eV in VASP, 0% apart.", "log10_rates": {"about": "The common logarithm of (kT/h) exp(−E/kT), per second, with that migration barrier as E. The prefactor is assumed, and entropies and correlation are left out, so it may be off by a few powers of ten. It's for a defect that is already there.", "at_100_C": {"easiest direction": {"r²SCAN": -19.8, "PBEsol": -19.0, "RPBE": -15.7, "spread": 4.1}, "perfect crystal": {"r²SCAN": -12.2, "PBEsol": -12.1, "RPBE": -9.4, "spread": 2.8}}, "at_400_C": {"easiest direction": {"r²SCAN": -5.0, "PBEsol": -4.5, "RPBE": -2.7, "spread": 2.3}, "perfect crystal": {"r²SCAN": -0.8, "PBEsol": -0.7, "RPBE": 0.8, "spread": 1.6}}}}, "structures": {"of": "Mg in place of Si, with one Si vacancy, at the boundary, relaxed in r²SCAN", "cell_A": [[10.6311, 0.0, 0.0], [0.0, 8.4046, 0.0], [0.0, 0.0, 24.8159]], "boundary_at_z_A": 12.41, "symbols": "Co Co Co Co Co Co Co Co Co Co Si Si Si Si Si Si Si Si Si Si Si Si Si Si Si Si Si Si Si Si Co Co Co Co Co Co Co Co Co Co Co Co Co Co Co Co Co Co Co Co Co Co Co Co Co Co Co Co Co Co Co Co Co Co Co Co Co Co Co Co Co Co Co Co Co Co Co Co Si Si Si Si Si Si Si Si Si Si Si Si Si Si Si Si Si Si Si Si Si Si Si Si Si Si Si Si Si Si Si Si Si Si Si Si Si Si Si Si Si Si Si Si Si Si Si Si Si Si Si Si Si Si Si Si Si Si Si Si Si Si Si Si Si Si Si Si Si Si Si Si Si Si Si Si Si Si Si Si Si Si Si Si Si Si Si Si Si Si Si Si Si Si Mg", "lowest_form_A": [[2.72, 0.79, 0.03], [8.02, 0.85, 0.06], [5.47, 6.51, 1.22], [7.83, 4.4, 1.83], [2.63, 4.32, 1.97], [8.08, 4.06, 22.85], [5.45, 6.57, 23.54], [0.08, 6.29, 23.7], [10.61, 3.74, 24.37], [4.04, 4.79, 24.64], [3.66, 7.07, 0.01], [0.06, 6.96, 0.96], [9.3, 2.71, 1.14], [1.3, 2.67, 1.15], [3.94, 2.69, 1.15], [6.72, 2.5, 1.17], [1.42, 0.26, 1.95], [9.24, 0.24, 1.96], [4.04, 0.05, 1.97], [6.64, 0.03, 1.98], [1.36, 8.12, 22.98], [9.35, 8.11, 22.99], [9.25, 2.19, 23.51], [1.4, 2.17, 23.52], [6.73, 2.35, 23.58], [3.94, 2.54, 23.59], [6.38, 4.64, 24.62], [8.87, 5.31, 24.75], [1.8, 5.15, 24.79], [7.25, 7.15, 24.79], [5.32, 1.78, 2.74], [10.61, 1.85, 2.81], [2.67, 7.73, 3.65], [8.0, 7.73, 3.68], [10.61, 5.22, 4.42], [5.31, 5.16, 4.6], [7.98, 2.68, 5.3], [2.67, 2.66, 5.33], [10.66, 0.15, 6.23], [5.32, 0.18, 6.28], [2.65, 6.01, 7.04], [8.01, 6.03, 7.01], [0.03, 3.51, 7.79], [5.35, 3.45, 8.01], [2.71, 1.0, 8.8], [7.93, 1.0, 8.78], [0.01, 6.95, 9.63], [5.35, 6.82, 9.61], [8.18, 4.42, 10.35], [2.58, 4.32, 10.46], [5.35, 0.99, 8.78], [10.6, 2.13, 11.29], [-0.05, 4.81, 11.73], [6.55, 3.52, 12.1], [7.83, 7.63, 12.48], [2.59, 7.46, 12.6], [5.03, 1.9, 13.52], [2.74, 3.94, 14.22], [7.96, 4.06, 14.33], [5.29, 6.62, 15.13], [-0.03, 6.54, 15.18], [7.92, 0.71, 16.0], [2.61, 0.67, 16.08], [-0.01, 3.2, 16.83], [5.3, 3.24, 16.92], [2.66, 5.73, 17.71], [7.94, 5.76, 17.73], [-0.02, 8.26, 18.55], [5.31, 8.26, 18.6], [7.96, 2.38, 19.42], [2.64, 2.36, 19.42], [10.6, 4.87, 20.2], [5.3, 4.89, 20.32], [8.02, 7.47, 21.15], [2.66, 7.44, 21.16], [10.62, 1.36, 21.95], [5.31, 1.63, 22.03], [2.45, 4.04, 22.77], [9.25, 6.01, 2.77], [1.38, 6.01, 2.82], [3.99, 5.97, 2.89], [6.67, 6.0, 3.01], [9.25, 3.54, 3.6], [6.62, 3.5, 3.66], [1.34, 3.51, 3.66], [3.99, 3.49, 3.67], [1.32, 0.99, 4.51], [4.01, 0.98, 4.51], [6.63, 0.98, 4.52], [9.34, 0.99, 4.53], [1.34, 6.87, 5.34], [3.99, 6.88, 5.38], [9.33, 6.89, 5.35], [6.65, 6.89, 5.38], [1.33, 4.37, 6.12], [9.32, 4.35, 6.13], [4.0, 4.32, 6.25], [6.66, 4.33, 6.25], [9.29, 1.83, 7.02], [1.38, 1.81, 7.06], [3.94, 1.86, 7.01], [6.72, 1.87, 7.0], [1.36, 7.73, 7.93], [9.31, 7.75, 7.89], [3.94, 7.65, 7.93], [6.7, 7.64, 7.87], [9.37, 5.23, 8.64], [1.32, 5.2, 8.7], [6.72, 5.16, 8.7], [3.97, 5.18, 8.73], [9.32, 2.7, 9.46], [3.88, 2.75, 9.54], [1.3, 2.68, 9.5], [6.68, 2.78, 9.85], [6.79, -0.06, 10.4], [9.36, 0.32, 10.52], [1.37, 0.3, 10.62], [1.49, 6.26, 11.11], [9.09, 6.34, 11.12], [3.92, 6.08, 11.19], [6.63, 5.83, 11.19], [4.17, 3.76, 12.23], [1.57, 3.36, 12.4], [8.85, 3.32, 12.35], [6.77, 1.31, 12.3], [10.59, 1.42, 13.34], [1.27, 5.69, 13.52], [9.3, 5.73, 13.51], [6.65, 5.72, 13.56], [3.87, 5.86, 13.61], [9.16, 8.17, 14.34], [1.38, 8.17, 14.38], [6.52, 8.37, 14.35], [3.94, 8.39, 14.28], [1.33, 2.37, 15.18], [9.24, 2.41, 15.19], [6.57, 2.43, 15.19], [3.91, 2.36, 15.38], [1.36, 4.86, 16.0], [3.98, 4.9, 16.04], [9.25, 4.88, 16.04], [6.62, 4.92, 16.05], [9.27, 7.42, 16.87], [6.6, 7.42, 16.88], [3.99, 7.42, 16.89], [1.29, 7.38, 16.88], [9.27, 1.53, 17.7], [6.63, 1.55, 17.73], [1.3, 1.53, 17.74], [3.97, 1.52, 17.76], [9.28, 4.04, 18.52], [1.32, 4.04, 18.54], [6.63, 4.07, 18.59], [3.97, 4.06, 18.61], [1.33, 6.58, 19.41], [9.29, 6.58, 19.4], [6.65, 6.59, 19.46], [3.97, 6.57, 19.44], [9.29, 0.7, 20.21], [1.33, 0.66, 20.23], [6.63, 0.71, 20.27], [4.0, 0.71, 20.29], [1.27, 3.16, 21.06], [9.32, 3.17, 21.08], [3.91, 3.24, 21.1], [6.69, 3.24, 21.11], [1.31, 5.74, 21.84], [6.72, 5.71, 21.89], [9.33, 5.73, 21.91], [3.96, 5.66, 22.05], [6.66, 8.32, 22.75], [4.02, 8.31, 22.77], [4.15, 0.51, 11.19]], "top_of_the_easiest_route_A": [[2.72, 0.79, 0.03], [8.02, 0.85, 0.06], [5.47, 6.51, 1.22], [7.83, 4.4, 1.83], [2.63, 4.32, 1.97], [8.08, 4.06, 22.85], [5.45, 6.57, 23.54], [0.08, 6.29, 23.7], [10.61, 3.74, 24.37], [4.04, 4.79, 24.64], [3.66, 7.07, 0.01], [0.06, 6.96, 0.96], [9.3, 2.71, 1.14], [1.3, 2.67, 1.15], [3.94, 2.69, 1.15], [6.72, 2.5, 1.17], [1.42, 0.26, 1.95], [9.24, 0.24, 1.96], [4.04, 0.05, 1.97], [6.64, 0.03, 1.98], [1.36, 8.12, 22.98], [9.35, 8.11, 22.99], [9.25, 2.19, 23.51], [1.4, 2.17, 23.52], [6.73, 2.35, 23.58], [3.94, 2.54, 23.59], [6.38, 4.64, 24.62], [8.87, 5.31, 24.75], [1.8, 5.15, 24.79], [7.25, 7.15, 24.79], [5.32, 1.77, 2.72], [10.61, 1.85, 2.8], [2.66, 7.7, 3.63], [8.01, 7.71, 3.66], [10.6, 5.17, 4.44], [5.31, 5.13, 4.55], [7.95, 2.64, 5.3], [2.67, 2.62, 5.32], [10.63, 0.11, 6.15], [5.31, 0.1, 6.18], [2.66, 5.97, 7.02], [7.97, 5.99, 7.02], [0.01, 3.46, 7.81], [5.32, 3.47, 7.9], [2.65, 0.89, 8.7], [7.93, 0.92, 8.72], [0.0, 6.92, 9.49], [5.32, 6.72, 9.62], [8.16, 4.26, 10.39], [2.56, 4.2, 10.47], [5.18, 1.81, 11.18], [10.53, 2.01, 11.23], [0.01, 4.54, 12.13], [6.57, 3.61, 12.31], [7.91, 7.58, 12.25], [2.66, 7.45, 12.26], [5.19, 1.84, 13.64], [2.69, 4.06, 14.28], [8.09, 4.22, 14.36], [5.31, 6.67, 15.11], [0.13, 6.81, 15.16], [8.12, 0.81, 16.05], [2.39, 0.66, 16.0], [0.02, 3.39, 16.89], [5.29, 3.25, 16.89], [2.7, 5.77, 17.76], [7.95, 5.82, 17.73], [-0.01, 8.3, 18.68], [5.31, 8.32, 18.54], [7.95, 2.43, 19.44], [2.66, 2.39, 19.42], [10.62, 4.9, 20.23], [5.31, 4.92, 20.32], [8.0, 7.48, 21.16], [2.7, 7.46, 21.18], [10.63, 1.38, 21.97], [5.32, 1.64, 22.03], [2.46, 4.04, 22.78], [9.26, 5.99, 2.77], [1.35, 5.98, 2.81], [3.98, 5.96, 2.87], [6.68, 6.0, 3.0], [9.23, 3.52, 3.61], [6.62, 3.47, 3.64], [1.34, 3.5, 3.65], [3.98, 3.46, 3.66], [1.32, 0.97, 4.48], [4.0, 0.96, 4.48], [6.62, 0.96, 4.49], [9.31, 0.98, 4.5], [1.33, 6.83, 5.32], [3.98, 6.83, 5.33], [9.3, 6.84, 5.34], [6.65, 6.84, 5.36], [1.32, 4.32, 6.13], [9.3, 4.31, 6.14], [3.98, 4.28, 6.19], [6.64, 4.3, 6.2], [9.27, 1.78, 6.99], [1.34, 1.77, 6.99], [3.98, 1.78, 7.02], [6.64, 1.79, 7.02], [1.33, 7.66, 7.8], [9.28, 7.69, 7.83], [4.01, 7.63, 7.86], [6.61, 7.64, 7.88], [9.33, 5.16, 8.65], [1.32, 5.14, 8.66], [6.72, 5.1, 8.7], [3.93, 5.09, 8.7], [9.3, 2.58, 9.41], [3.94, 2.61, 9.47], [1.3, 2.59, 9.48], [6.64, 2.67, 9.63], [3.97, 0.03, 10.36], [6.6, 0.05, 10.37], [9.27, 0.17, 10.46], [1.31, 0.17, 10.38], [1.33, 6.04, 11.05], [9.28, 6.09, 11.08], [3.91, 5.93, 11.13], [6.71, 5.81, 11.16], [4.19, 3.7, 12.3], [1.72, 2.96, 12.4], [8.8, 3.16, 12.4], [3.37, 1.17, 12.42], [7.03, 1.31, 12.43], [1.35, 5.81, 13.54], [9.35, 5.96, 13.56], [6.73, 5.81, 13.55], [3.89, 5.91, 13.57], [10.28, 8.93, 15.19], [6.66, 8.39, 14.38], [3.94, 8.37, 14.39], [1.32, 2.51, 15.25], [9.24, 2.64, 15.31], [6.69, 2.52, 15.22], [3.86, 2.39, 15.36], [1.39, 5.01, 16.03], [4.0, 4.96, 16.05], [9.36, 5.11, 16.05], [6.64, 4.98, 16.05], [9.3, 7.47, 16.99], [6.67, 7.52, 16.85], [3.96, 7.48, 16.87], [1.32, 7.41, 17.06], [9.34, 1.65, 17.82], [6.68, 1.59, 17.72], [1.28, 1.6, 17.79], [3.92, 1.54, 17.71], [9.26, 4.13, 18.57], [1.37, 4.11, 18.6], [6.63, 4.12, 18.58], [4.0, 4.09, 18.61], [1.36, 6.6, 19.48], [9.29, 6.61, 19.46], [6.64, 6.64, 19.45], [4.01, 6.62, 19.46], [9.26, 0.74, 20.27], [1.38, 0.7, 20.29], [6.62, 0.74, 20.26], [4.02, 0.74, 20.29], [1.28, 3.18, 21.07], [9.33, 3.2, 21.09], [3.93, 3.26, 21.1], [6.68, 3.27, 21.12], [1.34, 5.76, 21.87], [6.73, 5.72, 21.9], [9.32, 5.75, 21.93], [3.96, 5.67, 22.06], [6.65, 8.33, 22.76], [4.04, 8.33, 22.8], [0.33, 8.43, 12.84]]}, "run_times": ["search for forms and paths on the learned potential PET-MAD, 7 runs (95 to 173 atoms): 3 to 8,477 s each on 16 vCPUs (AMD EPYC, AMD EPYC 9755).", "r²SCAN relaxations of forms, paths and saddles in our DFT code, 36 runs (95 to 173 atoms): 12 to 220 s each on one H100.", "force constants on the learned potential PET-MAD, from which DFT's optimiser starts, 29 runs (95 to 173 atoms): 41 to 714 s each on 8 vCPUs (AMD EPYC, AMD EPYC 9755, Intel Xeon).", "search for forms and paths on the learned potential PET-MAD, 30 runs (95 to 173 atoms): 2 to 1,052 s each on 8 vCPUs (AMD EPYC, AMD EPYC 9755, Intel Xeon).", "r²SCAN single point, with a search for lower electronic states, in our DFT code, 9 runs (173 atoms): 47 to 72 s each on one H100.", "PBEsol stresses of the perfect crystal, for its lattice, in our DFT code (3 atoms): 6 s on 16 vCPUs (AMD EPYC).", "PBEsol single point, with a search for lower electronic states, in our DFT code, 4 runs (173 atoms): 23 to 29 s each on one H100.", "RPBE stresses of the perfect crystal, for its lattice, in our DFT code (3 atoms): 6 s on 16 vCPUs (AMD EPYC).", "RPBE single point, with a search for lower electronic states, in our DFT code, 4 runs (173 atoms): 24 to 36 s each on one H100.", "r²SCAN single point, with a search for lower electronic states, in our DFT code (174 atoms): 42 s on one H200.", "PBEsol single point, with a search for lower electronic states, in our DFT code (174 atoms): 25 s on one H200.", "RPBE single point, with a search for lower electronic states, in our DFT code (174 atoms): 19 s on one H200.", "r²SCAN relaxations of forms, paths and saddles in our DFT code, 6 runs (95 atoms): 101 to 839 s each on 8 vCPUs (AMD EPYC 9755).", "r²SCAN single point, with a search for lower electronic states, in our DFT code, 8 runs (95 to 96 atoms): 340 to 922 s each on 8 vCPUs (AMD EPYC, AMD EPYC 9755).", "PBEsol single point, with a search for lower electronic states, in our DFT code, 4 runs (95 to 96 atoms): 149 to 322 s each on 8 vCPUs (AMD EPYC, AMD EPYC 9755).", "RPBE single point, with a search for lower electronic states, in our DFT code, 4 runs (95 to 96 atoms): 137 to 279 s each on 8 vCPUs (AMD EPYC, AMD EPYC 9755)."]}